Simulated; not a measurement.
{"formula": "Mg11Ir2", "space_group": "I-43m", "property": "relaxed structure and formation energy", "method": {"name": "r²SCAN", "program": "dft", "known_error": "On alloys and other crystals with few anions or none in our tests, it missed measured formation enthalpies by 0.05 eV per atom and volumes by 1.5% on average. Its competing phases and elements may have used any of our builds. Put on one zero, their energies agreed within 0.13 meV per atom in nine of ten, but about one magnetic run in fifty ended in another state."}, "notes": ["A learned potential took the relaxation's first steps, and DFT finished it. No distortion of lower symmetry was looked for, except any that an order of spins or orbitals brings, so the crystal may be unstable against one.", "The values with spin–orbit coupling rest on a further run, with no atom moved. All the others leave it out.", "The hull is built from a list of measured and predicted phases of these elements, in the same method. Most of those were relaxed by a learned potential and then loosely by DFT, which in a few left the potential's cell as it was.", "In our tests the cohesive energies of 22 transition metals missed by 0.4 eV per atom on average, and a compound carries its elements' errors in proportion.", "The states at the Fermi level are averaged over about 0.1 eV.", "A label such as Mg1 counts that element's sites, in the structure's order.", "The formation energy is relative to hcp Mg and fcc Ir.", "Our list of phases has no other structure of this formula, so none was compared."], "structure": {"cell": {"a": 9.97}, "sites": [["Mg", "8c", 0.0993, 0.0993, 0.0993], ["Mg", "12e", 0.3468, 0, 0], ["Mg", "24g", 0.1974, 0.1974, 0.5563], ["Ir", "8c", 0.3352, 0.3352, 0.3352]], "relaxed_in": "r²SCAN", "before_relaxation": {"source": "a guess, made by putting other elements into another crystal's structure, and relaxing or resizing it with learned potentials", "space_group": "I-43m", "cell": {"a": 9.951}, "sites": [["Mg", "8c", 0.1002, 0.1002, 0.1002], ["Mg", "12e", 0.348, 0, 0], ["Mg", "24g", 0.197, 0.197, 0.5529], ["Ir", "8c", 0.334, 0.334, 0.334]]}}, "values": {"formation_energy_eV_per_atom": -0.241, "energy_above_hull_meV_per_atom": 5, "cohesive_energy_eV_per_atom": 2.79, "band_gap_eV": 0.0, "states_at_fermi_level_per_eV_per_atom": 0.41, "unenhanced_sommerfeld_coefficient_mJ_per_K2_per_mol_of_atoms": 0.97, "density_g_per_cm3": 4.37, "volume_Å3_per_atom": 19.06, "magnetic_order": "none", "formation_energy_with_spin_orbit_eV_per_atom": -0.234, "band_gap_with_spin_orbit_eV": 0.0, "states_at_fermi_level_with_spin_orbit_per_eV_per_atom": 0.42, "dimensions_of_bonding": 3, "is_polar": false, "nearest_neighbours_Å": {"Mg–Ir": 2.79, "Mg–Mg": 2.8}, "neighbours": {"Mg1": "3 Ir at 2.79 Å and 9 Mg (3 at 2.80, 3 at 2.84 and 3 at 2.90 Å) [icosahedron]", "Mg2": "11 Mg (9 at 2.84 to 3.10 and 2 at 3.48 Å) and 2 Ir at 2.95 Å", "Mg3": "2 Ir at 2.82 and 2.94 Å and 11 Mg (8 at 2.90 to 3.10 and 3 at 3.47 to 3.48 Å)", "Ir": "12 Mg at 2.79 to 2.95 Å [icosahedron]"}, "lowest_mixture_of_other_formulas": [{"formula": "Mg44Ir7", "space_group": "F-43m", "share_of_atoms": 0.853, "formation_energy_eV_per_atom": -0.228, "structure_is_from": "the Materials Project"}, {"formula": "Mg3Ir", "space_group": "P6_3cm", "share_of_atoms": 0.147, "formation_energy_eV_per_atom": -0.35, "structure_is_from": "the Materials Project"}], "energy_above_that_mixture_meV_per_atom": 5}, "notes_on_the_results": {"notes": ["The relaxed crystal is itself among the listed phases, one built by analogy with a form of Ir₂Zn₁₁.", "No lower state came from starting with parallel or opposed spins."]}, "run_times": {"relaxation_and_ground_state": ["The learned potential PET-MAD, first guess at the structure, which DFT may not use (26 atoms): 11 s on 4 vCPUs (Intel Xeon).", "r²SCAN single point, 4 runs (26 atoms): from 35 s (4×4×4 k-mesh, light settings) to 72 s (4×4×4 k-mesh, spin-polarised, light settings) on 4 vCPUs (Intel Xeon), summing to 3.8 min.", "r²SCAN single point, 5 runs: from 21 s (26 atoms, 6×6×6 k-mesh) to 52 s (52 atoms, 32 k-points, spin-polarised, light settings) on 16 vCPUs (Intel Xeon), summing to 2.9 min.", "r²SCAN relaxation (26 atoms, 5×5×5 k-mesh, 4 steps): 16 s on 16 vCPUs (Intel Xeon).", "r²SCAN single point with band energies (26 atoms, 5×5×5 k-mesh, bands at 29 k-points): 25 s on 16 vCPUs (Intel Xeon).", "r²SCAN single point with density of states (26 atoms, 32 k-points, 256-point k-mesh for the density of states): 17 s on 16 vCPUs (Intel Xeon).", "r²SCAN+SOC single point with density of states (26 atoms, 32 k-points, 256-point k-mesh for the density of states): 39 s on 16 vCPUs (Intel Xeon).", "Together these used 88 vCPU-minutes."]}}